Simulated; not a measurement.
{"material": "amorphous SiO₂/largely crystalline HfO₂ with an oxide layer of 50% Lu and 50% Pm", "family": "dipole layers between amorphous silica and largely crystalline hafnia", "design": {"dopant": "Lu", "codopant": "Pm", "share": 50}, "added_cations_1e14_per_cm2": {"Lu": 3.63, "Pm": 3.63}, "method": "Learned potentials made this structure. NEP89 quenched the two films, and PET-MAD relaxed them, and then, with every mass set to 25 u, melted the middle of the stack at 5000 K, held it at 3200 K for 4.5 ps, cooled it to 1400 K in 9 ps and then to 100 K, and relaxed it. r²SCAN in our DFT code at 500 eV (PAW, Γ point, dipole correction) then relaxed it for up to 12 steps, towards 0.12 eV/Å. Atoms tagged 0 stayed where the potentials put them, and those tagged 2 moved as one body. The undoped stacks' and crystalline oxides' values were calculated beforehand in our DFT code, with the same PAW files. A threshold shift is the vacuum step of a blank, which is the same stack with a layer of HfO₂, less this stack's. The learned potential is poor for open 4f shells, so it melted La in place of Pm, and only the DFT relaxation tells the two apart. There Pm is trivalent, with its 4f electrons held in the core, so their levels are left out of the gap.", "check_against_measurements": "This method missed its check: for six elements, differences between mean shifts were 0.32 V off, where 0.25 was allowed and predicting no change gives 0.44. That supports a large change's direction, and not its size. The other quantities are unchecked. No measured shift was compared for Lu. No measured shift was compared for Pm.", "limits": "There is no silicon channel, gate metal or fixed charge, and the layer was put at the interface by hand. The potentials have no explicit long-range electrostatics. PET-MAD's energies favour large dipoles more than r²SCAN's do, so it probably exaggerates differences between layers. The slab's free faces can set its gap. The melt's height is fixed by an assumed volume for each oxide, which the added thickness mostly repeats.", "note": "This is one small glass. Its step scatters from glass to glass by 0.6 to 1.2 V, depending on the layer, so only the mean of many is a prediction. A state's shares are as our DFT code divides it among the atoms, and another division would give other shares.", "caution": "Some of these results are doubtful; see the notes after them.", "zero_of_the_shifts": "The blank only adds HfO₂ to HfO₂, which should shift nothing, yet its vacuum step lies 0.26 ± 0.05 V from that of the stack with no layer, for an unknown cause. So the zero of these shifts is unsure by about that much, and those from the blank were mostly more negative than the measured ones.", "threshold_shift_of_all_cells_V": {"mean": -0.48, "standard_error": 0.073, "cells": 127, "mean_from_the_stack_with_no_layer": -0.215}, "r2SCAN": {"vacuum_step_hafnia_less_silica_eV": -1.183, "slab_gap_eV": 4.213, "highest_filled_state_shares": {"O": 0.91, "Si": 0.0, "Hf": 0.03, "Lu": 0.05, "Pm": 0.01}, "lowest_empty_state_shares": {"O": 0.43, "Si": 0.0, "Hf": 0.55, "Lu": 0.01, "Pm": 0.01}, "threshold_shift_V": -0.639, "largest_force_left_eV_per_angstrom": 0.063, "dopants": {"Lu": {"effective_coordination_number": 4.73, "oxygen_bond_angstrom": 2.192, "share_of_its_oxygens_on_Si": 0.24, "share_of_its_oxygens_on_Hf": 0.76}, "Pm": {"effective_coordination_number": 5.14, "oxygen_bond_angstrom": 2.368, "share_of_its_oxygens_on_Si": 0.46, "share_of_its_oxygens_on_Hf": 0.58}}, "Si_O_Si_bridges": 43, "oxygens_on_one_Si": 10, "O_O_bonds": 0}, "structure_from_the_learned_potentials": {"cell_angstrom": [10.5, 10.5, 29.0], "elements": "O O Si O O O O O O Si Si Si Si O O Si O Si O O O Si Si O O Si O O Si O O O O Si O Si Si O O Si O O O O O O O O Si O O O Si O O O O Si Si Si Si O Si Si O O O O O Si O O Hf O O Hf O Hf Hf O O O Hf Hf O O Hf O Hf O Hf O O O Hf O Hf O O O O O Hf O O O O O O O O O O O O O O O O Hf O O Hf Hf O O O Hf O O Hf Hf O O O Hf O O Hf Hf O Hf Hf Hf Lu Lu O O O Lu O Lu O Pm Pm O O O O Pm O O O Pm", "tags": "11001001010010001110111011101010100111100110100101100101011000010011101021212121212121112222221211111221222211121111211111121122221122221221212211111111111111111111", "positions_angstrom": [[9.347, 0.784, 13.467], [4.323, 8.496, 9.72], [0.344, 5.976, 6.053], [9.718, 9.804, 5.241], [5.447, 2.052, 9.98], [4.152, 6.838, 7.739], [7.251, 0.693, 5.125], [8.983, 4.652, 11.038], [0.529, 8.757, 7.36], [6.478, 1.033, 10.701], [0.458, 9.596, 8.732], [3.5, 6.407, 6.312], [6.838, 7.821, 12.215], [6.832, 5.11, 6.603], [0.654, 3.058, 7.784], [5.507, 4.121, 6.471], [6.821, 10.388, 9.607], [9.502, 8.638, 11.139], [7.859, 5.673, 8.941], [6.113, 8.684, 7.745], [2.794, 2.727, 12.62], [4.33, 2.839, 9.107], [8.31, 6.0, 10.445], [4.323, 5.068, 5.856], [1.263, 4.604, 11.482], [2.327, 3.378, 11.208], [1.314, 0.113, 14.892], [5.189, 3.599, 7.979], [1.467, 1.975, 8.686], [5.562, 2.706, 5.599], [6.97, 6.573, 11.158], [8.28, 10.356, 7.329], [3.539, 3.792, 10.197], [6.818, 10.139, 8.012], [4.544, 0.043, 5.209], [10.215, 4.442, 12.081], [4.608, 9.923, 12.458], [1.738, 9.127, 9.598], [9.512, 7.084, 10.629], [5.759, 1.071, 5.762], [3.595, 9.379, 7.36], [5.374, 8.524, 12.23], [3.62, 8.527, 16.468], [9.48, 6.137, 6.982], [8.678, 4.184, 15.513], [8.721, 3.647, 7.333], [3.735, 7.748, 5.35], [2.626, 7.39, 11.464], [0.486, 8.895, 5.726], [1.451, 2.23, 10.328], [8.014, 8.889, 11.77], [1.92, 6.02, 6.53], [4.563, 8.34, 8.164], [7.928, 1.574, 11.214], [1.916, 9.595, 5.281], [3.089, 1.988, 8.392], [0.292, 7.362, 5.156], [2.936, 8.626, 10.551], [7.468, 3.276, 14.88], [8.717, 0.44, 5.857], [3.476, 9.358, 5.731], [0.119, 4.393, 5.574], [10.071, 3.192, 6.568], [8.716, 1.983, 12.576], [9.642, 1.796, 5.856], [0.574, 0.648, 8.356], [3.273, 9.988, 11.461], [10.133, 2.803, 12.316], [4.484, 6.134, 17.878], [8.234, 5.179, 7.47], [5.679, 0.563, 12.04], [5.866, 0.78, 7.359], [6.597, 5.858, 22.348], [1.161, 7.261, 15.744], [4.848, 6.971, 22.057], [3.157, 10.325, 15.763], [6.596, 4.485, 23.82], [6.392, 0.634, 16.663], [1.35, 3.194, 23.448], [0.863, 9.73, 18.326], [3.099, 4.485, 23.819], [4.003, 8.529, 19.178], [8.348, 8.444, 23.444], [3.796, 2.437, 17.787], [1.351, 9.7, 21.861], [2.323, 2.897, 19.132], [9.831, 3.978, 17.208], [7.021, 6.862, 17.391], [3.097, 5.858, 22.345], [3.098, 9.735, 23.82], [10.098, 0.611, 22.344], [10.098, 4.488, 23.821], [3.098, 2.044, 23.875], [6.598, 7.294, 23.873], [0.894, 1.422, 18.698], [1.35, 4.449, 21.864], [5.326, 8.007, 17.591], [10.298, 3.217, 19.2], [3.02, 0.296, 20.223], [6.2, 9.301, 16.216], [3.861, 10.15, 13.855], [8.346, 4.449, 21.865], [8.348, 3.194, 23.448], [9.192, 8.189, 19.033], [10.098, 2.046, 23.872], [3.097, 7.294, 23.87], [4.848, 1.723, 22.057], [10.098, 7.297, 23.872], [9.394, 8.909, 16.067], [10.378, 1.965, 16.976], [7.065, 7.264, 13.676], [8.346, 9.699, 21.86], [9.596, 6.207, 17.321], [9.884, 0.685, 20.122], [7.652, 1.765, 15.538], [2.435, 0.991, 17.327], [8.348, 6.974, 22.056], [1.163, 4.7, 17.493], [6.66, 5.836, 20.176], [0.212, 7.991, 17.355], [4.565, 1.42, 15.816], [5.094, 0.8, 18.192], [8.289, 9.893, 19.535], [6.598, 0.608, 22.347], [7.743, 3.03, 13.299], [6.738, 0.676, 20.325], [10.097, 9.737, 23.814], [1.349, 8.444, 23.444], [4.848, 9.696, 21.863], [1.35, 1.726, 22.057], [8.289, 6.352, 18.922], [1.235, 4.871, 19.537], [4.849, 4.447, 21.862], [6.599, 2.044, 23.873], [6.599, 9.735, 23.819], [4.849, 8.442, 23.446], [5.286, 3.366, 18.935], [8.348, 1.725, 22.056], [3.098, 0.608, 22.348], [4.885, 5.141, 19.562], [1.348, 6.974, 22.055], [4.922, 10.17, 19.823], [10.097, 5.86, 22.348], [4.849, 3.193, 23.446], [1.993, 8.766, 19.842], [2.711, 5.97, 16.553], [10.015, 5.733, 20.193], [0.181, 8.963, 12.197], [3.05, 5.561, 20.256], [9.701, 0.424, 15.593], [3.081, 5.49, 14.458], [4.029, 3.606, 14.501], [8.155, 4.355, 18.283], [1.245, 0.558, 12.64], [8.278, 6.779, 15.365], [9.694, 9.477, 9.742], [6.034, 3.951, 14.976], [1.492, 6.993, 18.666], [3.455, 3.831, 16.483], [7.979, 2.808, 19.863], [6.482, 8.919, 19.102], [10.143, 5.455, 13.313], [8.017, 0.58, 17.95], [1.552, 6.832, 13.35]]}, "structure_after_r2SCAN": {"cell_angstrom": [10.5, 10.5, 29.0], "elements": "O O Si O O O O O O Si Si Si Si O O Si O Si O O O Si Si O O Si O O Si O O O O Si O Si Si O O Si O O O O O O O O Si O O O Si O O O O Si Si Si Si O Si Si O O O O O Si O O Hf O O Hf O Hf Hf O O O Hf Hf O O Hf O Hf O Hf O O O Hf O Hf O O O O O Hf O O O O O O O O O O O O O O O O Hf O O Hf Hf O O O Hf O O Hf Hf O O O Hf O O Hf Hf O Hf Hf Hf Lu Lu O O O Lu O Lu O Pm Pm O O O O Pm O O O Pm", "tags": "11001001010010001110111011101010100111100110100101100101011000010011101021212121212121112222221211111221222211121111211111121122221122221221212211111111111111111111", "positions_angstrom": [[9.302, 0.778, 13.373], [4.279, 8.466, 9.721], [0.344, 5.976, 6.053], [9.718, 9.804, 5.241], [5.413, 2.056, 9.962], [4.152, 6.838, 7.739], [7.251, 0.693, 5.125], [8.894, 4.679, 11.024], [0.529, 8.757, 7.36], [6.436, 1.038, 10.684], [0.458, 9.596, 8.732], [3.5, 6.407, 6.312], [6.793, 7.89, 12.186], [6.832, 5.11, 6.603], [0.654, 3.058, 7.784], [5.507, 4.121, 6.471], [6.765, 10.373, 9.607], [9.464, 8.683, 11.128], [7.857, 5.718, 8.921], [6.113, 8.684, 7.745], [2.641, 2.705, 12.6], [4.305, 2.847, 9.1], [8.259, 6.051, 10.44], [4.323, 5.068, 5.856], [1.186, 4.606, 11.379], [2.242, 3.368, 11.17], [1.143, 0.054, 14.816], [5.189, 3.599, 7.979], [1.458, 1.966, 8.675], [5.562, 2.706, 5.599], [6.911, 6.662, 11.101], [8.28, 10.356, 7.329], [3.488, 3.776, 10.197], [6.818, 10.139, 8.012], [4.544, 0.043, 5.209], [10.157, 4.445, 12.021], [4.531, 9.99, 12.43], [1.712, 9.082, 9.594], [9.477, 7.111, 10.667], [5.759, 1.071, 5.762], [3.595, 9.379, 7.36], [5.331, 8.609, 12.22], [3.342, 8.441, 16.367], [9.48, 6.137, 6.982], [8.402, 4.161, 15.46], [8.721, 3.647, 7.333], [3.735, 7.748, 5.35], [2.591, 7.497, 11.598], [0.486, 8.895, 5.726], [1.406, 2.194, 10.313], [7.979, 8.955, 11.754], [1.92, 6.02, 6.53], [4.563, 8.34, 8.164], [7.903, 1.582, 11.128], [1.916, 9.595, 5.281], [3.076, 1.991, 8.375], [0.292, 7.362, 5.156], [2.908, 8.641, 10.576], [7.265, 3.195, 14.778], [8.717, 0.44, 5.857], [3.476, 9.358, 5.731], [0.119, 4.393, 5.574], [10.071, 3.192, 6.568], [8.67, 1.982, 12.498], [9.642, 1.796, 5.856], [0.574, 0.648, 8.356], [3.229, 10.074, 11.389], [10.079, 2.81, 12.261], [4.174, 6.064, 17.832], [8.234, 5.179, 7.47], [5.629, 0.625, 12.047], [5.866, 0.78, 7.359], [6.226, 5.764, 22.263], [0.857, 7.225, 15.665], [4.477, 6.877, 21.972], [2.956, 10.278, 15.707], [6.224, 4.391, 23.735], [6.12, 0.62, 16.611], [0.978, 3.1, 23.363], [0.527, 9.628, 18.265], [2.728, 4.391, 23.734], [3.654, 8.468, 19.082], [7.977, 8.35, 23.359], [3.495, 2.385, 17.698], [0.98, 9.605, 21.776], [2.02, 2.827, 19.042], [9.527, 3.864, 17.155], [6.709, 6.783, 17.314], [2.726, 5.764, 22.261], [2.726, 9.641, 23.735], [9.727, 0.517, 22.259], [9.727, 4.393, 23.736], [2.727, 1.95, 23.79], [6.227, 7.2, 23.788], [0.627, 1.307, 18.631], [0.978, 4.355, 21.779], [5.013, 7.934, 17.526], [10.001, 3.088, 19.139], [2.634, 0.221, 20.127], [5.879, 9.3, 16.19], [3.704, 10.19, 13.794], [7.975, 4.355, 21.78], [7.977, 3.1, 23.363], [8.821, 8.092, 18.96], [9.727, 1.952, 23.787], [2.726, 7.2, 23.786], [4.477, 1.629, 21.973], [9.727, 7.203, 23.787], [9.063, 8.81, 15.987], [10.099, 1.851, 16.905], [7.025, 7.299, 13.626], [7.975, 9.605, 21.775], [9.285, 6.1, 17.273], [9.512, 0.611, 20.055], [7.435, 1.689, 15.449], [2.164, 0.883, 17.267], [7.976, 6.88, 21.972], [0.841, 4.601, 17.42], [6.287, 5.802, 20.094], [-0.136, 7.896, 17.278], [4.311, 1.431, 15.768], [4.761, 0.723, 18.108], [7.922, 9.78, 19.488], [6.226, 0.514, 22.263], [7.656, 2.987, 13.225], [6.37, 0.604, 20.256], [9.726, 9.643, 23.729], [0.978, 8.35, 23.359], [4.476, 9.602, 21.778], [0.978, 1.632, 21.972], [7.962, 6.208, 18.879], [0.906, 4.785, 19.462], [4.478, 4.353, 21.777], [6.228, 1.95, 23.789], [6.227, 9.641, 23.734], [4.477, 8.348, 23.362], [4.96, 3.289, 18.846], [7.976, 1.631, 21.972], [2.726, 0.514, 22.263], [4.547, 5.042, 19.504], [0.976, 6.88, 21.971], [4.552, 10.116, 19.734], [9.726, 5.765, 22.263], [4.478, 3.099, 23.361], [1.65, 8.639, 19.772], [2.402, 5.92, 16.511], [9.675, 5.642, 20.111], [0.155, 9.022, 12.167], [2.701, 5.486, 20.18], [9.513, 0.311, 15.468], [2.851, 5.511, 14.412], [3.79, 3.613, 14.436], [7.853, 4.22, 18.266], [1.203, 0.548, 12.624], [7.956, 6.654, 15.412], [9.669, 9.485, 9.712], [5.826, 3.862, 14.846], [1.163, 6.896, 18.571], [3.16, 3.803, 16.411], [7.802, 2.553, 19.753], [6.125, 8.851, 19.05], [10.107, 5.428, 13.273], [7.663, 0.613, 17.989], [1.373, 6.84, 13.356]]}, "notes_on_the_results": {"known_limit": "Where our DFT code holds a lanthanide's 4f shell in the core, it uses pslibrary's PAW files with an added f projector. That projector was set by agreement with VASP, so a repeat in VASP isn't wholly independent. "}, "run_times": ["melt and quench of 2 cells with the learned potential PET-MAD, 64 runs (164 atoms): 2,799 to 5,466 s each on 4 vCPUs (AMD EPYC, Intel Xeon).", "r²SCAN relaxation in our DFT code, 128 runs (164 atoms): 192 to 1,588 s each on 16 vCPUs (AMD EPYC, Intel Xeon).", "HSE06 single point in our DFT code, 4 runs (164 atoms): 889 to 1,066 s each on 16 vCPUs (Intel Xeon)."]}